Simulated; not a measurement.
{"step": "Ta(NH3)Cl* → Ta(HCl)(NH2)*", "face": "ε-TaN(10-11)", "about": "Part of a network of reactions for the thermal atomic layer deposition of TaN on itself. The slab was cut from the crystal at rev-vdW-DF2's lattice (a = 5.210, c = 2.913 Å), and is 9.2 Å thick, with its lowest 58% of atoms held and N outermost. In rev-vdW-DF2 it had the lowest surface energy of 12 endings with the film's own formula, of 4 low-index faces that aren't polar, each in its smallest cell. In rev-vdW-DF2's tests of this slab with Cl, CO and an adatom, a finer k-mesh than the energies' moved an energy of adsorption by up to 0.02 eV (0.7%), a wider cell (where the site was the same) by 0.006 eV (0.3%), and more held layers by 0.03 eV (1.1%), where the percentages are of those energies' mean size. Vibrations are taken on a rigid slab, so by the reduced mass the stretch of a bond to one of its N, other than H's, can be a quarter or more too low. The film is taken to be this form of the crystal, though it may grow in another, or be amorphous.", "method": "Plane-wave PAW DFT in our DFT code. rev-vdW-DF2 made the structures and vibrations, from starts that learned potentials proposed, and r²SCAN+rVV10, optB88-vdW and RPBE are single points on those structures. optB88-vdW is close kin to rev-vdW-DF2, so their agreement shows little, and RPBE has no dispersion, so it binds large fragments too weakly. A star marks what is adsorbed. Each fragment is alone in its cell on a clean face, where a film that grows is crowded and rough. Energies are electronic, with no zero-point energy unless they say so. The slab is Ta48N48, with its lowest 56 atoms held, in a cell of 1.12 nm² by 27.5 Å, with a dipole correction. Its k-mesh is 2×2 shifted for structures and 3×3 shifted for energies, which are extrapolated from a Gaussian smearing of 0.2 eV. Each energy had a search for lower electronic states. rev-vdW-DF2's also tested for a magnet, and the other methods have spin only where it found one. Wavenumbers are with the slab held still, so by the reduced mass the stretch of a bond to one of its atoms is too low, by up to about half where that atom is much the lighter. Reactants and products are each at their lowest found, and apart, from runs that aren't among those timed here. Atoms count as bonded within 1.22 times the sum of their covalent radii plus 0.1 Å, and hollows of different stacking aren't told apart.", "search": "The learned potential PET-MAD began 18 scans and 40 guesses with the bonds half made, and refined the lowest, which it also tried at 24 other places. Another learned potential climbed from 32 copies of the lowest tops. DFT tried 1 of the lowest paths, and a lower one may exist. Moves between sites and conformers are taken to be faster than the step. One calculator jumped between all these structures, which is the likely cause of any warning on its trajectory's energy.", "known_errors": ["Against 15 barriers of small molecules on Ru, Rh, Ir and NiAl, derived from measurements (three are those of functionals that match molecular beams, one of them RPBE), the mean absolute error was 0.41 eV (46% of the mean size) in rev-vdW-DF2, 0.50 (55%) in r²SCAN+rVV10, 0.35 (39%) in optB88-vdW and 0.16 (18%) in RPBE. On average rev-vdW-DF2 put the 7 from the gas 0.56 eV (77%) too low, the 5 splittings on the surface 0.29 eV (31%) too low and the 3 recombinations 0.28 eV (22%) too high. In rev-vdW-DF2, 29 differences between them of over 0.2 eV (0.87 on average) were 58% off, and 86% had the right sign. So rev-vdW-DF2 missed our pass mark (0.2 eV and 25%, with differences under 50% off and 85% right in sign). RPBE met it. Trends between faces are barely tested. No measured case had a halogen, a precursor or a large ligand, or was on Mo or a silicide.", "In all 26 whole reactions that were checked against tabulated enthalpies (of metal halides, carbonyls and RuO₄), all four methods put the way from the gaseous precursor to the film too far uphill, by a mean 1.6 to 1.9 eV a molecule (47% to 57% of the mean size). Their spread doesn't show this error, and how it's shared among the steps is unknown.", "A random 162 steps were searched again on PET-MAD alone, about three times as hard and from another seed. In rev-vdW-DF2 its top was over 0.1 eV lower (about 14% of a typical barrier) in 24, and that much higher in 11. Only 10 of the lower ones were converged saddles that lead to the products, and those were at most 0.5 eV lower.", "As a test of the program alone, VASP made r²SCAN+rVV10 single points on the same structures for 1099 steps of smaller fragments without spin. Its barriers differed from our DFT code's by a mean 0.004 eV (0.6% of their mean size), and by at most 0.03."], "outcome": "On the lowest proposed path DFT couldn't converge this step's saddle, so the barrier is only an estimate, which may be too high or too low. The top is no stationary point: DFT relaxed it with its reacting coordinates held where PET-MAD's path was highest, and with springs on any other bond within the adsorbate that was about to part. ", "reaction_energy_eV": {"rev-vdW-DF2": 1.54, "r²SCAN+rVV10": 1.68, "optB88-vdW": 1.58, "RPBE": 1.7, "range": "0.16 eV, 10% of their mean size (0.14 eV without RPBE)", "signs": "agree"}, "in_rev-vdW-DF2": {"apart": {"Ta(NH3)Cl*": "Ta to 2 N and 4 Ta", "Ta(HCl)(NH2)*": "Ta to 2 N and 4 Ta; N to 1 Ta"}, "at_the_top": {"bonds_to_the_slab_Å": {"Ta1–N(s)": [1.99, 2.08], "Ta1–Ta(s)": [2.81, 2.82, 3.13, 3.18], "N3–Ta(s)": [2.41]}, "own_bonds_Å": {"Ta1–Cl2": 2.66, "Ta1–N3": 2.1, "Cl2–H4": 1.3, "N3–H5": 1.02, "N3–H6": 1.02}, "bader_charge_e": 0.73, "bader_charges_e": {"Ta1": 1.33, "Cl2": -0.3, "N3": -1.3, "H4": 0.27, "H5": 0.36, "H6": 0.37}, "work_function_eV": {"clean": 4.28, "with_it": 3.08}, "d_band_centre_of_the_bonded_atoms_when_clean_eV": 0.95, "largest_move_of_a_slab_atom_Å": 0.21, "wavenumbers_cm-1": "245i 10i 38 98 135 155 188 197 264 371 517 567 660 698 1479 2622 3344 3426", "structure_Å": "Ta1 0.00 0.00 0.93; Cl2 0.61 -1.24 3.20; N3 0.27 1.98 1.58; H4 0.22 -0.48 4.18; H5 1.16 2.29 1.97; H6 -0.48 2.58 1.93; Ta(s) -1.73 0.06 -1.28; Ta(s) 0.27 -2.61 -0.85; Ta(s) 0.26 2.64 -0.73; N(s) 0.34 0.57 -0.95; Ta(s) 2.43 -0.06 -0.51; N(s) -1.22 -1.51 0.17"}}, "run_times": ["a search for a fragment's poses with the learned potential PET-MAD (102 atoms): 578 s on 16 vCPUs (Intel Xeon).", "a search for a step's saddles with the learned potential PET-MAD (102 atoms): 1,797 s on 16 vCPUs (Intel Xeon).", "rev-vdW-DF2 search for a saddle and its ends in our DFT code, with the learned potential PET-MAD choosing the steps, 2 runs (102 atoms): 1,716 to 8,761 s each on 16 vCPUs (Intel Xeon).", "rev-vdW-DF2 relaxation of a slab in our DFT code (96 atoms): 72 s on 16 vCPUs (AMD EPYC).", "rev-vdW-DF2 single point on a slab in our DFT code, with a search for lower electronic states, 3 runs (96 to 102 atoms): 88 to 1,974 s each on 16 vCPUs (AMD EPYC, Intel Xeon).", "r²SCAN+rVV10 single point on a slab in our DFT code, with a search for lower electronic states, 2 runs (96 to 102 atoms): 280 to 585 s each on 16 vCPUs (AMD EPYC, Intel Xeon).", "optB88-vdW single point on a slab in our DFT code, with a search for lower electronic states, 2 runs (96 to 102 atoms): 127 to 220 s each on 16 vCPUs (AMD EPYC, Intel Xeon).", "RPBE single point on a slab in our DFT code, with a search for lower electronic states, 2 runs (96 to 102 atoms): 103 to 211 s each on 16 vCPUs (Intel Xeon).", "searches for saddles and their ends with a learned potential, and not DFT (102 atoms): 47 s on one shared H100.", "rev-vdW-DF2 force constants of an adsorbate by finite differences in our DFT code (102 atoms): 1,955 s on 16 vCPUs (Intel Xeon)."]}